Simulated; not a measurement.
{"formula": "Al8Si", "space_group": "I4/mmm", "property": "surface energy and work function", "of": {"face": "(1 0 0)", "termination": "half a plane of Al2Si, with 3 Al at 1.40 Å beneath it as cut"}, "method": {"name": "r²SCAN on a slab", "program": "dft", "known_error": "In our r²SCAN tests, work functions were 0.2 eV too low on average and up to 0.7 (37 faces of 16 crystals), and five elements' mean surface energies within 21% of measurement; compounds' are untested."}, "notes": ["The surface stress is rough: in our test on one face of a metal, it went from 0.8 to 1.9 N/m with the mesh and the thickness.", "The cut leaves half of one plane on each side, and a face that ends in a whole plane can have very different values.", "The cut breaks 38.8 Al–Al (2.79 to 2.82 Å) and 14.9 Al–Si (2.79 to 2.80 Å) bonds per nm², for the two new faces together.", "The slab is bare and stoichiometric. A learned potential (PET-OMat) chose its cut and starting positions, from which r²SCAN relaxed it. A reconstruction may have been missed, and no other thickness was tried."], "values": {"surface_energy_J_per_m2": 1.04, "work_function_eV": 4.08, "tensile_surface_stress_averaged_over_directions_N_per_m": 0.8, "outer_atoms_move_out_from_slab_middle_A": {"Al": -0.15, "Si": -0.23}}, "structure": {"cell": {"a": 8.403, "c": 3.987}, "sites": [["Al", "8h", 0.3341, 0.3341, 0], ["Al", "8i", 0.3322, 0, 0], ["Si", "2a", 0, 0, 0]], "relaxed_in": "r²SCAN", "starting_structure": "a calculated one from the Alexandria database", "slab": {"atoms": 54, "thickness_A": 12.6, "surface_cell": {"a": 7.97, "b": 8.4, "gamma": 90.0}}}, "ground_state": {"method": "r²SCAN", "program": "dft", "energy_above_hull_meV_per_atom": 64, "magnetic_order": "none"}, "notes_on_the_results": {"notes": ["Another cut of this face gives 0.99 J/m², as the mean of its two sides."]}, "run_times": {"this_property": ["The learned potential PET-OMat, first guess at the structure, which DFT may not use (9 atoms): 7 s on 4 vCPUs (AMD EPYC).", "The learned potential PET-OMat, screening and relaxations of candidate slabs, 3 runs (at most 112 atoms): from 53 s (1 face) to 3.9 min (13 faces) on 16 vCPUs (AMD EPYC), summing to 6.2 min.", "r²SCAN relaxation in a fixed cell, 5 runs (cell with vacuum): from 16 s (45 atoms, 25 k-points, 4 steps) to 34 s (54 atoms, 25 k-points, 5 steps) on 16 vCPUs (AMD EPYC), summing to 1.9 min.", "r²SCAN single point, 6 runs: from 16 s (27 atoms, 98 k-points, cell with vacuum) to 33 s (54 atoms, 49 k-points, cell with vacuum) on 16 vCPUs (AMD EPYC), summing to 2.3 min.", "r²SCAN single point, 3 runs (9 atoms): from 22 s (1,421 k-points) to 38 s (1,568 k-points) on 4 vCPUs (AMD EPYC), summing to 94 s.", "Together these used 2.9 vCPU-hours.", "These runs were for 5 cuts of its faces together."]}}